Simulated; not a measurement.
{"formula": "La3Pd2CuAl3", "space_group": "P-62m", "property": "optical response and colour of a metal", "method": {"name": "r²SCAN", "program": "dft", "known_error": "In our tests on 21 metals, its reflectance near 633 nm missed the measured one by 4 percentage points in the median, but by 19 to 28 in copper, TiN and AuAl₂, and in an earlier test by 38 in VN."}, "notes": ["The spectrum is that of independent particles, without local fields or spin–orbit coupling. The free electrons' damping isn't calculated, but taken as 0.1 eV. The transitions between bands are smeared by 0.1 eV, and their lifetimes, which would smooth peaks and dips, are left out.", "A reflectance is a flat surface's at normal incidence, and the colour is that of its mirror reflection in daylight. They and ε are means over polarisations. The film is free-standing and has that mean ε, and the sunlight is AM1.5G. The sphere is far smaller than the wavelength, and a value for a range is a mean over photon energy.", "r²SCAN misplaces the f levels of La, so the transitions from or to them are unreliable.", "The lowest plasmon is taken as the first energy at which ε₁ rises through zero with an ε₂ under 2, or under 5 if that zero is sharp. The strongest peak of energy loss can lie far higher. Over 8 eV ε₁ often grazes zero, so the plasmon can be many eV wide, and another zero could have counted. Its energy hasn't been tested against measurement."], "values": {"unscreened_plasma_energy_of_free_electrons_eV": 3.22, "least_unscreened_plasma_energy_over_polarisations_eV": 2.69, "polarisation_of_plasmon_and_onset": "along c", "lowest_plasmon_eV": 12.74, "interband_onset_eV": null, "reflectance_percent": {"450 nm": 52, "550 nm": 58, "633 nm": 59, "650 nm": 59}, "permittivity_at_633_nm": {"ε1": -3.8, "ε2": 22}, "interband_ε2": {"0.5 eV": 49, "0.75 eV": 39, "1 eV": 38, "1.25 eV": 37, "1.5 eV": 29, "2 eV": 21, "3 eV": 11, "5 eV": 8.7}, "plasmonic_quality_−ε1/ε2_at_633_nm": 0.18, "colour_CIELAB": {"L*": 81, "a*": -2, "b*": 5, "C*": 5}, "sunlight_absorbed_by_an_opaque_piece_percent": 41, "daylight_through_a_10_nm_film_percent": 23, "width_of_hyperbolic_range_eV": 0.0, "absorption_of_a_small_sphere_in_water_um2_per_um3": {"400 to 700 nm": 18, "700 to 1350 nm": 4.5}, "mean_interband_ε2_from_800_to_2500_nm": 37}, "structure": {"cell": {"a": 7.361, "c": 4.187}, "sites": [["La", "3f", 0.4181, 0, 0], ["Pd", "2d", "1/3", "2/3", 0.5], ["Cu", "1a", 0, 0, 0], ["Al", "3g", 0.7793, 0, 0.5]], "relaxed_in": "r²SCAN", "starting_structure": "a guess, made by putting other elements into another crystal's structure, and relaxing or resizing it with learned potentials"}, "ground_state": {"method": "r²SCAN", "program": "dft", "energy_above_hull_meV_per_atom": 0, "magnetic_order": "none"}, "notes_on_the_results": {"notes": ["The free electrons' plasma energy is 3.22 eV (2.7 across c and 4.1 along c). The plasmon is given for light polarised along c, where the crystal conducts best. That polarisation's ε₁ first rises through zero at 0.68 eV, but with an ε₂ of 23 that is too damped to count as a plasmon. The lowest zero that is sharp, or has little loss, is the plasmon at 12.74 eV.", "For light polarised along c, the ε₂ of the transitions between bands is already over 1 at 0.3 eV, the lowest energy that is looked at, so no onset is given. A clear window, in which it stays under 1 just above the plasmon, is looked for only where the plasmon lies under 5 eV.", "The absorption of a small sphere of it in water has no strong, clear peak between 0.5 and 5 eV, but rises to 59 μm² per μm³ by 5 eV. The sphere's plasmon needs ε₁ near −3.5 and a small ε₂.", "From 2.95 eV to 3.59 eV, ε₁ is negative for one polarisation and positive for another, and that is the widest of several such stretches. But to count as hyperbolic it has to be larger in size than ε₂ in both, and no such range is 0.05 eV wide. Within that stretch it comes nearest at 3.24 eV, where ε is −3.0 + 9.8i across c and 2.6 + 11i along c."]}, "run_times": {"this_property": ["r²SCAN single point with independent-particle optics (9 atoms, 396 k-points, 152 bands, k·p interpolation between the k-points): 2.0 min on 4 vCPUs (AMD EPYC)."]}}